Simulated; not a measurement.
{"formula": "NbCrNi", "space_group": "Amm2", "property": "relaxed structure and formation energy", "method": {"name": "r²SCAN", "program": "dft", "known_error": "On magnetic metals in our tests, it missed measured formation enthalpies by 0.08 eV per atom and volumes by 2% on average. Its competing phases and elements may have used any of our builds. Put on one zero, their energies agreed within 0.13 meV per atom in nine of ten, but about one magnetic run in fifty ended in another state."}, "notes": ["A learned potential took the relaxation's first steps, and DFT finished it. No distortion of lower symmetry was looked for, except any that an order of spins or orbitals brings, so the crystal may be unstable against one.", "The hull is built from a list of measured and predicted phases of these elements, in the same method. Most of those were relaxed by a learned potential and then loosely by DFT, which in a few left the potential's cell as it was.", "In our tests the cohesive energies of 22 transition metals missed by 0.4 eV per atom on average, and a compound carries its elements' errors in proportion.", "The states at the Fermi level are averaged over about 0.1 eV.", "A label such as Nb1 counts that element's sites, in the structure's order.", "The formation energy is relative to bcc Nb, antiferromagnetic bcc Cr and ferromagnetic fcc Ni.", "Our list of phases has no other structure of this formula, so none was compared.", "The relaxed crystal is itself among the listed phases, one from the Materials Project.", "r²SCAN puts the magnetic metals Cr, Fe and Co too low in energy beside many of their compounds, so one that has been made can seem unstable, most of all where that element is among its competing phases. In our tests, the formation energies of CoSb, Co₂P, Zr₂Co, HfCo₂, FeGe, FeSi and Cr₃Si lay about 0.1 to 0.2 eV per atom above measured ones, but those of Pt's alloys with Cr or Fe (CrPt₃, FePt, FePt₃ and Fe₃Pt) lay about as far below.", "r²SCAN can give a metal moments that are too large, or that the real one lacks, and can choose the wrong order."], "caution": "Some of these results are doubtful; see the notes after them.", "structure": {"cell": {"a": 7.982, "b": 4.821, "c": 8.485}, "sites": [["Nb", "4c", 0.1884, 0, 0], ["Nb", "4c", 0.3163, 0, 0.3305], ["Cr", "4c", 0.2571, 0, 0.6628], ["Cr", "4d", 0, 0.2556, 0.7516], ["Ni", "2a", 0, 0, 0.4984], ["Ni", "2b", 0.5, 0, 0.834], ["Ni", "4e", 0.5, 0.2447, 0.079]], "relaxed_in": "r²SCAN", "before_relaxation": {"source": "a calculated one from the Materials Project", "space_group": "Amm2", "cell": {"a": 7.885, "b": 4.794, "c": 8.584}, "sites": [["Nb", "4c", 0.1888, 0, 0], ["Nb", "4c", 0.3105, 0, 0.3264], ["Cr", "4c", 0.2487, 0, 0.664], ["Cr", "4d", 0, 0.2492, 0.7464], ["Ni", "2a", 0, 0, 0.4889], ["Ni", "2b", 0.5, 0, 0.8322], ["Ni", "4e", 0.5, 0.2475, 0.0799]]}}, "values": {"formation_energy_eV_per_atom": -0.026, "energy_above_hull_meV_per_atom": 120, "cohesive_energy_eV_per_atom": 4.88, "band_gap_eV": 0.0, "states_at_fermi_level_per_eV_per_atom": 0.96, "unenhanced_sommerfeld_coefficient_mJ_per_K2_per_mol_of_atoms": 2.25, "density_g_per_cm3": 8.28, "volume_Å3_per_atom": 13.6, "magnetic_order": "ferrimagnetic", "kind_of_order_is_decided_in_this_method": false, "net_moment_μB_per_formula_unit": 0.5, "dimensions_of_bonding": 3, "is_polar": true, "nearest_neighbours_Å": {"Cr–Cr": 2.36, "Ni–Ni": 2.36, "Cr–Ni": 2.4, "Nb–Ni": 2.82, "Nb–Cr": 2.83}, "neighbours": {"Nb1": "7 Cr at 2.83 to 2.91 Å, 5 Ni (2 at 2.83, 2 at 2.84 and 1 at 2.86 Å) and 4 Nb (1 at 2.98, 2 at 2.99 and 1 at 3.01 Å)", "Nb2": "7 Ni (2 at 2.82, 4 at 2.85 and 1 at 2.90 Å), 5 Cr (2 at 2.84, 1 at 2.86 and 2 at 2.87 Å) and 4 Nb (1 at 2.93, 1 at 2.98 and 2 at 2.99 Å)", "Cr1": "4 Ni (2 at 2.40, 1 at 2.42 and 1 at 2.48 Å), 2 Cr at 2.51 Å and 6 Nb at 2.83 to 2.91 Å [icosahedron]", "Cr2": "4 Cr (1 at 2.36, 1 at 2.46 and 2 at 2.51 Å), 2 Ni at 2.40 and 2.48 Å and 6 Nb (2 at 2.86 and 4 at 2.87 Å) [icosahedron]", "Ni1": "6 Cr (2 at 2.40 and 4 at 2.48 Å) and 6 Nb (4 at 2.84 and 2 at 2.90 Å) [icosahedron]", "Ni2 and Ni3": "4 Ni at 2.36 to 2.49 Å, 2 Cr at 2.40 to 2.42 Å and 6 Nb at 2.82 to 2.86 Å [icosahedron]"}, "lowest_mixture_of_other_formulas": [{"formula": "Nb7Ni6", "space_group": "R-3m", "share_of_atoms": 0.578, "formation_energy_eV_per_atom": -0.21, "structure_is_from": "the Materials Project"}, {"formula": "Cr", "share_of_atoms": 0.333}, {"formula": "NbNi3", "space_group": "Pmmn", "share_of_atoms": 0.089, "formation_energy_eV_per_atom": -0.281, "structure_is_from": "the Materials Project"}], "energy_above_that_mixture_meV_per_atom": 120}, "notes_on_the_results": {"notes": ["The magnetic order is undecided, since the lowest states are too close to rank with confidence.", "In its magnetic order, a distortion shifts atoms by up to 0.07 Å, which is averaged out in the structure that is given."]}, "run_times": {"relaxation_and_ground_state": ["The learned potential PET-OMat, first guess at the structure, which DFT may not use (12 atoms): 7 s on 4 vCPUs (AMD EPYC).", "r²SCAN single point (12 atoms, 75 k-points, spin-polarised): 1.9 min on 4 vCPUs (AMD EPYC).", "r²SCAN single point, 4 runs (12 atoms, spin-polarised, light settings): from 72 s (320 k-points) to 3.0 min (256 k-points) on 16 vCPUs (AMD EPYC), summing to 6.8 min.", "r²SCAN relaxation, 8 runs (spin-polarised): from 41 s (12 atoms, 240 k-points, 8 steps) to 2.0 min (24 atoms, 128 k-points, 6 steps) on 16 vCPUs, summing to 11 min.", "r²SCAN single point (12 atoms, 320 k-points, light settings): 21 s on 4 vCPUs (AMD EPYC).", "r²SCAN single point, 37 runs (spin-polarised): from 16 s (12 atoms, 320 k-points, light settings) to 2.1 min (24 atoms, 300 k-points) on 16 vCPUs, summing to 32 min.", "r²SCAN single point with band energies (12 atoms, 600 k-points, bands at 424 k-points, spin-polarised): 81 s on 16 vCPUs (AMD EPYC).", "Together these used 14 vCPU-hours."]}}